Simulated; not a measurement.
{"title": "SiH₂Cl₂(g) → SiHCl₂* + H*, at the two atoms of one dimer (bare Si and bare Ge) on Si(001)-2×1", "sort": "dissociative adsorption", "process": "epitaxy on Si from the vapour, or its doping, pretreatment or contamination", "equation": "SiH₂Cl₂(g) → SiHCl₂* + H*", "surface": "Si(001)-2×1: rows of dimers, eight to a cell. It is clean. The site is the two atoms of one dimer (Si and Ge), which are bare. In the equation, * marks a group on the surface.", "molecules": ["dichlorosilane"], "series": [{"series": "dissociative adsorption, as the site's atoms change (reaction: SiH₂Cl₂(g) → SiHCl₂* + H*; crystal: Si; face: (001)-2×1; cover of the other sites: none; site: the two atoms of one dimer)", "what_changes": "the site's atoms", "here": "at the two atoms of one dimer (bare Si and bare Ge)"}, {"series": "dissociative adsorption, as the reaction changes (crystal: Si; face: (001)-2×1; cover of the other sites: none; at the two atoms of one dimer (bare Si and bare Ge))", "what_changes": "the reaction", "here": "SiH₂Cl₂(g) → SiHCl₂* + H*"}, {"series": "dissociative adsorption, as the crystal changes (reaction: SiH₂Cl₂(g) → SiHCl₂* + H*; face: (001)-2×1; cover of the other sites: none; strain: that of growth on Si; at the two atoms of one dimer (bare Si and bare Ge))", "what_changes": "the crystal", "here": "Si"}, {"series": "dissociative adsorption, as the cover of the other sites changes (reaction: SiH₂Cl₂(g) → SiHCl₂* + H*; crystal: Si; face: (001)-2×1; at the two atoms of one dimer (bare Si and bare Ge))", "what_changes": "the cover of the other sites", "here": "none"}, {"series": "dissociative adsorption, as the site changes (reaction: SiH₂Cl₂(g) → SiHCl₂* + H*; crystal: Si; face: (001)-2×1; cover of the other sites: none; site's atoms: Si and Ge)", "what_changes": "the site", "here": "at the two atoms of one dimer (bare Si and bare Ge)"}], "method": {"slab": "The slab has 7 atomic layers, and was built at the bulk's r²SCAN+rVV10 lattice constants. Its lowest two layers are held, as is the underside's ending of H. The top's reconstruction and cover were chosen, and weren't tested against others. For this record DFT relaxed all but the 64 held atoms of the slab's 144 (GeSi₁₁₁H₃₂), in a periodic cell of 15.37 by 15.37 Å at 90° (2.36 nm²) that is 25 Å high.", "dft": "Plane-wave PAW DFT in our DFT code, with a cutoff of 510 eV (around which the plane waves fade out), the single k-point (0.25, 0.25), Gaussian smearing of 0.02 eV and a dipole correction. Each gas is one molecule in a box, at the same cutoff. Structures were converged on r²SCAN+rVV10's own forces, to 0.03 eV/Å unless a doubt says otherwise, by our optimiser, in which a learned potential only chooses the next point. Each energy is then a single point with a search for lower electronic states, magnetic ones included. The values in HSE06-D3(BJ), rev-vdW-DF2 and RPBE are such single points on r²SCAN+rVV10's structures, and not those methods' own minima or saddles. RPBE has no dispersion term, so can put a state that dispersion binds, as it does a large adsorbed molecule, far too high.", "search": "Paths were searched with the potential PET-MAD (PET-MAD-S 1.6, learned from r²SCAN without spin), with D3(BJ) added. From 2 choices of reacting atoms it relaxed 228 poses with the bonds half made, tried to climb from 32 of them to saddles, and drove the bonds from 36 other starts, and found 23 paths, repeats included. The choices were of these sorts: SiHCl₂ goes to the Si atom and H to the Ge atom; SiHCl₂ goes to the Ge atom and H to the Si atom. Some of those tries were on this slab with its other bare atoms of group IV capped by H, since the potential can let them catch the fragments. A saddle from there was only a first guess on the bare slab. 5 of the lowest paths were then tried in DFT. The record gives one that runs downhill from the gas if there is one, and otherwise the lowest, preferring those without side reactions. Each saddle has a negative curvature in DFT, and was followed down on both sides. A lower path, or another reaction altogether, may exist. Any barrier between the gas and the path's start wasn't searched for in DFT.", "zero_point_terms": "They are harmonic, from the vibrations of 11 atoms at and around the reacting bonds, with all the others held. Each is for r²SCAN+rVV10's own states, and needn't suit a method whose value is between others.", "warnings": "The optimiser's points go through the program's interface for dynamics, which can warn of a trajectory's energy whenever the search jumps to an unrelated structure. A real change of electronic state at a given structure shows against its single point, and is then listed as a doubt."}, "known_errors": ["This sort of step missed our check against measurements. Against 3 measured activation energies of hydrides' and HCl's sticking on Si(001) and Ge(001), with zero-point terms added and the lowest of our mechanisms for each, r²SCAN+rVV10 was off by 0.33 eV on average (98% of their mean size), and too low in each. On the same structures the error was 0.26 eV (77%) in HSE06-D3(BJ), 0.21 eV (62%) in rev-vdW-DF2, 0.19 eV (57%) in RPBE. An apparent activation energy of sticking is only a rough measure of the saddle's energy from the gas.", "In 94 random steps of this kind, a second search with two to four times the tries found a path more than 0.1 eV lower, or one with no barrier, in 6, where barriers averaged 1.0 eV. Six slower ones hadn't ended, and neither search can find a mechanism that wasn't among its routes.", "On our structures, mostly of non-metals, VASP's single points repeated 133 of r²SCAN+rVV10's barriers to 0.008 eV on average (1% of their mean size), and 159 reaction energies to 0.012 eV (1%). A finer k-mesh moved such values by under 0.01 eV on average (under 1%), and by 0.17 eV at most.", "Energies are electronic ones, extrapolated to no smearing, with no zero-point, thermal or entropy terms and no spin–orbit coupling. They hold for this slab and coverage, and the slab's size wasn't varied for this case."], "doubts": ["Some of these results are doubtful; see the notes after them."], "reacting_bonds": {"site_and_mechanism": "SiHCl₂ goes to the Ge atom and H to the Si atom", "bonds_to_form": ["Si145–Ge12", "H148–Si11"], "bonds_to_break": ["Si145–H148"]}, "outcome": "One saddle was found on the path.", "values": [{"quantity": "barrier", "definition": "The energy of the saddle less that of the adsorbed complex. The path itself starts 0.07 eV above the latter, and no barrier between those two was calculated.", "eV": {"r²SCAN+rVV10": 0.34, "HSE06-D3(BJ)": 0.42, "rev-vdW-DF2": 0.47, "RPBE": 0.37}, "agreement": "The slab's 3 methods with dispersion span 0.13 eV, or 38% of r²SCAN+rVV10's value.", "zero_point_term_to_add_eV": {"r²SCAN+rVV10": -0.03}}, {"quantity": "saddle's energy from the gas", "definition": "The energy of the saddle less that of the reactants apart. It's negative where the saddle lies below the gas's level.", "eV": {"r²SCAN+rVV10": -0.17, "HSE06-D3(BJ)": -0.23, "rev-vdW-DF2": -0.03, "RPBE": 0.52}, "agreement": "The slab's 3 methods with dispersion agree on the sign, and span 0.20 eV, or 118% of r²SCAN+rVV10's value. RPBE, without dispersion, has the opposite sign to r²SCAN+rVV10.", "zero_point_term_to_add_eV": {"r²SCAN+rVV10": -0.02}}, {"quantity": "reverse barrier", "definition": "The energy of the saddle less that of the path's end.", "eV": {"r²SCAN+rVV10": 1.9, "HSE06-D3(BJ)": 1.94, "rev-vdW-DF2": 1.76, "RPBE": 1.77}, "agreement": "The slab's 3 methods with dispersion span 0.18 eV, or 9% of r²SCAN+rVV10's value.", "zero_point_term_to_add_eV": {"r²SCAN+rVV10": -0.04}}, {"quantity": "largest rise", "definition": "Each method's own largest rise from one state to a later one, between the reactants and the products, among the states that it calculated. In r²SCAN+rVV10 it's from the adsorbed complex to the saddle.", "eV": {"r²SCAN+rVV10": 0.34, "HSE06-D3(BJ)": 0.42, "rev-vdW-DF2": 0.47, "RPBE": 0.52}, "agreement": "The slab's 3 methods with dispersion span 0.13 eV, or 38% of r²SCAN+rVV10's value.", "zero_point_term_to_add_eV": {"r²SCAN+rVV10": -0.03}}, {"quantity": "adsorption energy", "definition": "The energy of the adsorbed complex less that of the reactants apart. It's negative where the gas binds, before it reacts. Only places near the reacting sites were searched.", "eV": {"r²SCAN+rVV10": -0.51, "HSE06-D3(BJ)": -0.66, "rev-vdW-DF2": -0.5, "RPBE": 0.14}, "agreement": "The slab's 3 methods with dispersion agree on the sign, and span 0.16 eV, or 31% of r²SCAN+rVV10's value. RPBE, without dispersion, has the opposite sign to r²SCAN+rVV10.", "zero_point_term_to_add_eV": {"r²SCAN+rVV10": 0.01}}, {"quantity": "reaction energy", "definition": "The energy of the path's end less that of the reactants apart. It's negative where the step releases energy. The product is the minimum in which this path ends, and may not be the lowest.", "eV": {"r²SCAN+rVV10": -2.06, "HSE06-D3(BJ)": -2.17, "rev-vdW-DF2": -1.79, "RPBE": -1.25}, "agreement": "The slab's 3 methods with dispersion agree on the sign, and span 0.38 eV, or 18% of r²SCAN+rVV10's value. RPBE, without dispersion, has the same sign as r²SCAN+rVV10.", "zero_point_term_to_add_eV": {"r²SCAN+rVV10": 0.02}}, {"quantity": "reaction energy to the lowest product found", "definition": "The same equation's energy, to the lowest product of a separate search over sites and conformers, which a learned potential proposed and DFT relaxed. No path to that product was calculated. This case's series take this value. Its route or site, before it relaxed: SiHCl₂ goes to the Ge atom and H to the Si atom. In it Si11 is bonded to H148, Si27, Si23 and Ge12; Ge12 is bonded to Si145, Si28, Si24 and Si11; Si145 is bonded to H149, Cl147, Cl146 and Ge12; H148 is bonded to Si11. It's the lower of the two in r²SCAN+rVV10, but in RPBE the product of the plain reaction energy lies lower.", "eV": {"r²SCAN+rVV10": -2.16, "HSE06-D3(BJ)": -2.29, "rev-vdW-DF2": -1.89, "RPBE": -1.2}, "agreement": "The slab's 3 methods with dispersion agree on the sign, and span 0.40 eV, or 19% of r²SCAN+rVV10's value. RPBE, without dispersion, has the same sign as r²SCAN+rVV10."}], "rate_constants": {"about": "log₁₀ of rates in s⁻¹ over one saddle at one site, by harmonic transition-state theory. Each takes its method's energies, and r²SCAN+rVV10's quantum vibrations of the atoms that the zero-point terms cover, with those under 50 cm⁻¹ raised to that. The spread is that of the methods with dispersion. It isn't the whole error, since tunnelling, other paths, anharmonic motion and the other atoms' entropy are left out. None is given where a barrier is too low for the theory, or from a molecule that the method binds by under 3kT. They haven't been checked against measurements, and aren't rates of growth or etching.", "tables": [{"of": "From the gas over the saddle. It's for a free site and an ideal gas at 1 Torr, and holds while adsorbed molecules mostly desorb again. None is given where they would mostly fill the site.", "rates": [{"celsius": 400, "log10_per_second": {"r²SCAN+rVV10": 2.0, "HSE06-D3(BJ)": 2.5, "rev-vdW-DF2": 1.0, "RPBE": -3.1}, "spread_in_decades": 1.5}, {"celsius": 600, "log10_per_second": {"r²SCAN+rVV10": 1.8, "HSE06-D3(BJ)": 2.2, "rev-vdW-DF2": 1.1, "RPBE": -2.1}, "spread_in_decades": 1.1}, {"celsius": 800, "log10_per_second": {"r²SCAN+rVV10": 1.8, "HSE06-D3(BJ)": 2.1, "rev-vdW-DF2": 1.2, "RPBE": -1.4}, "spread_in_decades": 0.9}, {"celsius": 1000, "log10_per_second": {"r²SCAN+rVV10": 1.8, "HSE06-D3(BJ)": 2.1, "rev-vdW-DF2": 1.3, "RPBE": -0.9}, "spread_in_decades": 0.8}]}, {"of": "From the adsorbed complex over the saddle. The molecule can desorb instead, so this doesn't rank gases by how readily they react.", "rates": [{"celsius": 400, "log10_per_second": {"r²SCAN+rVV10": 9.5, "HSE06-D3(BJ)": 8.9, "rev-vdW-DF2": 8.6, "RPBE": null}, "spread_in_decades": 0.9}, {"celsius": 600, "log10_per_second": {"r²SCAN+rVV10": 10.0, "HSE06-D3(BJ)": 9.5, "rev-vdW-DF2": 9.3, "RPBE": null}, "spread_in_decades": 0.7}, {"celsius": 800, "log10_per_second": {"r²SCAN+rVV10": 10.4, "HSE06-D3(BJ)": 10.0, "rev-vdW-DF2": 9.8, "RPBE": null}, "spread_in_decades": 0.6}, {"celsius": 1000, "log10_per_second": {"r²SCAN+rVV10": 10.6, "HSE06-D3(BJ)": 10.2, "rev-vdW-DF2": 10.1, "RPBE": null}, "spread_in_decades": 0.5}]}, {"of": "Backwards from the path's end over the saddle.", "rates": [{"celsius": 400, "log10_per_second": {"r²SCAN+rVV10": -1.1, "HSE06-D3(BJ)": -1.4, "rev-vdW-DF2": 0.0, "RPBE": -0.1}, "spread_in_decades": 1.4}, {"celsius": 600, "log10_per_second": {"r²SCAN+rVV10": 2.1, "HSE06-D3(BJ)": 1.9, "rev-vdW-DF2": 2.9, "RPBE": 2.9}, "spread_in_decades": 1.0}, {"celsius": 800, "log10_per_second": {"r²SCAN+rVV10": 4.2, "HSE06-D3(BJ)": 3.9, "rev-vdW-DF2": 4.8, "RPBE": 4.8}, "spread_in_decades": 0.9}, {"celsius": 1000, "log10_per_second": {"r²SCAN+rVV10": 5.5, "HSE06-D3(BJ)": 5.4, "rev-vdW-DF2": 6.1, "RPBE": 6.0}, "spread_in_decades": 0.7}]}]}, "notes": ["HSE06-D3(BJ)'s values are less sure, since the program warned of the surface before the step, the saddle, the path's end and the adsorbed complex (dispersion reference change)."], "states": {"about": "All of these are r²SCAN+rVV10's, unless a key names another method. An atom's number is its place in the cell, and a bonded neighbour is any atom within about 1.3 times the sum of the covalent radii, which at a saddle can be a mere contact. Energies count from the surface before the step, with any arriving gas far away. An imaginary wavenumber is from DFT's curvature along a direction that the optimiser's model gave, so its size is a lower limit. Stiff vibrations are the harmonic ones above 1300 cm⁻¹, of the atoms around the reacting bonds alone. Bader's charges are left out where their basins were doubtful, and on a slab with covalent bonds between like atoms, where their signs can mislead. Löwdin's are on another scale, and are too positive by the electrons that their orbitals miss, as their mean shows. A slab's gap and edges are those of the whole thin slab at its k-points, surface states and underside included, so they aren't the material's own. Those points omit Γ, so they can overstate even the slab's gap, and serve only to compare states. Where a molecule has no bound empty level, its LUMO is a state of its box. The dipole is the whole cell's, and is positive where its positive end is on top.", "in_order": [{"state": "the surface before the step", "is": "a minimum", "bonded_neighbours_Å": {"Si11": "Si23 2.33, Si27 2.33, Ge12 2.45", "Ge12": "Si11 2.45, Si24 2.47, Si28 2.47"}, "loewdin_charges_e": {"Si11": 0.27, "Ge12": -0.16, "mean of all atoms": 0.04}, "gap_eV": {"r²SCAN+rVV10": 0.59, "HSE06-D3(BJ)": 0.97}, "band_edges_from_the_vacuum_eV": {"r²SCAN+rVV10": {"highest_filled": -5.33, "lowest_empty": -4.74}, "HSE06-D3(BJ)": {"highest_filled": -5.49, "lowest_empty": -4.53}}, "dipole_e_Å": -0.3}, {"state": "the arriving gas", "is": "a molecule of SiH₂Cl₂", "lengths_Å": {"Si145–H148": 1.47}, "stiff_vibrations_per_cm": [2268, 2280], "bonded_neighbours_Å": {"Si145": "H148 1.47, H149 1.47, Cl146 2.04, Cl147 2.04", "H148": "Si145 1.47"}, "loewdin_charges_e": {"Si145": 0.97, "H148": -0.08, "mean of all atoms": 0.07}, "homo_lumo_gap_eV": {"r²SCAN+rVV10": 7.38, "HSE06-D3(BJ)": 8.03}}, {"state": "the adsorbed complex", "is": "a minimum off the path, the lowest that was found with the gas whole, which may lie at another site", "energy_eV": -0.51, "lengths_Å": {"Si145–H148": 1.47, "Cl147–Si11": 2.61, "Si145–Si7": 3.77}, "stiff_vibrations_per_cm": [2269, 2310], "bonded_neighbours_Å": {"Si7": "Si8 2.34, Si19 2.38, Si23 2.39", "Si11": "Si23 2.34, Si27 2.34, Ge12 2.48, Cl147 2.61", "Si145": "H148 1.47, H149 1.47, Cl146 2.03, Cl147 2.11", "Cl147": "Si145 2.11, Si11 2.61", "H148": "Si145 1.47"}, "loewdin_charges_e": {"Si7": -0.19, "Si11": 0.26, "Si145": 0.93, "Cl147": -0.12, "H148": -0.05, "mean of all atoms": 0.04}, "gap_eV": {"r²SCAN+rVV10": 0.62, "HSE06-D3(BJ)": 1.0}, "dipole_e_Å": -0.05, "other_bonds_since_the_reactants": "Si11–Cl147 formed"}, {"state": "the path's start", "is": "a minimum", "energy_eV": -0.44, "lengths_Å": {"Si145–Ge12": 3.84, "H148–Si11": 1.81, "Si145–H148": 1.54}}, {"state": "the saddle", "is": "a saddle", "energy_eV": -0.17, "lengths_Å": {"Si145–Ge12": 2.7, "H148–Si11": 1.6, "Si145–H148": 1.72}, "angles_deg": {"H148–Si145–Ge12": 84, "Si145–H148–Si11": 114}, "imaginary_wavenumber_per_cm": 83, "stiff_vibrations_per_cm": [1714, 2219], "bonded_neighbours_Å": {"Si11": "H148 1.60, Si27 2.35, Si23 2.36, Si145 2.79, Ge12 2.46", "Ge12": "Si28 2.42, Si24 2.43, Si11 2.46, Si145 2.70", "Si145": "H149 1.47, H148 1.72, Cl147 2.04, Cl146 2.09, Ge12 2.70, Si11 2.79", "H148": "Si11 1.60, Si145 1.72"}, "loewdin_charges_e": {"Si11": 0.22, "Ge12": -0.21, "Si145": 0.93, "H148": -0.05, "mean of all atoms": 0.04}, "gap_eV": {"r²SCAN+rVV10": 0.64, "HSE06-D3(BJ)": 1.02}, "dipole_e_Å": -0.4}, {"state": "the path's end", "is": "a minimum", "energy_eV": -2.06, "lengths_Å": {"Si145–Ge12": 2.36, "H148–Si11": 1.49, "Si145–H148": 3.97}, "stiff_vibrations_per_cm": [2167, 2215], "bonded_neighbours_Å": {"Si11": "H148 1.49, Si23 2.36, Si27 2.36, Ge12 2.44", "Ge12": "Si145 2.36, Si28 2.40, Si24 2.40, Si11 2.44", "Si145": "H149 1.48, Cl146 2.05, Cl147 2.05, Ge12 2.36", "H148": "Si11 1.49"}, "loewdin_charges_e": {"Si11": 0.19, "Ge12": -0.1, "Si145": 0.84, "H148": -0.03, "mean of all atoms": 0.04}, "gap_eV": {"r²SCAN+rVV10": 0.64, "HSE06-D3(BJ)": 1.02}, "dipole_e_Å": -0.39}]}, "structures": {"about": "Positions in Å of the reacting groups and the atoms that hold them, with the vacuum along +z. The slab is periodic in its plane, so two bonded atoms may be printed a cell apart. The minima and saddles are r²SCAN+rVV10's.", "the path's start": "Si11 8.59 7.69 14.66; Ge12 10.95 7.69 15.41; Si23 7.79 5.66 13.78; Si24 11.42 5.87 13.81; Si27 7.80 9.71 13.77; Si28 11.43 9.50 13.81; Si145 7.87 8.21 17.64; Cl146 6.07 9.00 18.11; Cl147 8.33 6.60 18.76; H148 7.66 7.66 16.22; H149 8.93 9.22 17.66", "the saddle": "Si11 8.50 7.69 14.71; Ge12 10.91 7.69 15.21; Si23 7.81 5.64 13.78; Si24 11.42 5.80 13.78; Si27 7.80 9.73 13.77; Si28 11.42 9.57 13.77; Si145 9.30 7.96 17.37; Cl146 7.66 8.43 18.56; Cl147 9.91 6.16 18.11; H148 8.03 7.67 16.24; H149 10.10 9.17 17.61", "the path's end": "Si11 8.30 7.69 14.98; Ge12 10.75 7.69 15.01; Si23 7.81 5.71 13.80; Si24 11.42 5.77 13.73; Si27 7.81 9.67 13.80; Si28 11.42 9.61 13.74; Si145 11.72 7.63 17.15; Cl146 10.95 9.15 18.29; Cl147 11.30 5.82 18.01; H148 7.83 7.69 16.39; H149 13.20 7.79 17.14"}, "notes_on_the_results": {"doubts": ["The program warned of the lowest product in HSE06-D3(BJ) (dispersion reference change)."]}, "run_times": ["relaxations with the learned potential PET-MAD and D3(BJ) (144 atoms): 45 s on 8 vCPUs (Intel Xeon).", "r²SCAN+rVV10 relaxation in our DFT code, with the learned potential PET-MAD choosing the steps, 11 runs (144 to 149 atoms): 54 to 590 s each on 16 vCPUs (AMD EPYC, Intel Xeon).", "r²SCAN+rVV10 single point in our DFT code, with a search for lower electronic states, 14 runs (144 to 149 atoms): 119 to 418 s each on 16 vCPUs (AMD EPYC, AMD EPYC 9755, Intel Xeon).", "search for the step's paths with the learned potential PET-MAD and D3(BJ), 2 runs (149 to 163 atoms): 2,701 to 6,458 s each on 16 vCPUs (AMD EPYC, Intel Xeon).", "r²SCAN+rVV10 relaxation of a molecule in our DFT code, with the learned potential PET-MAD choosing the steps (5 atoms): 17 s on 8 vCPUs (AMD EPYC).", "r²SCAN+rVV10 single point of a molecule in our DFT code, with a search for lower electronic states (5 atoms): 21 s on 8 vCPUs (AMD EPYC).", "r²SCAN+rVV10 search for saddles and their ends in our DFT code, with the learned potential PET-MAD choosing the steps (149 atoms): 1,817 s on 16 vCPUs (AMD EPYC).", "search for the lowest product with the learned potential PET-MAD and D3(BJ) (149 atoms): 445 s on 16 vCPUs (AMD EPYC).", "rev-vdW-DF2 single point in our DFT code, with a search for lower electronic states, 2 runs (144 to 149 atoms): 67 to 150 s each on 16 vCPUs (AMD EPYC, AMD EPYC 9755).", "RPBE single point in our DFT code, with a search for lower electronic states, 2 runs (144 to 149 atoms): 48 to 104 s each on 16 vCPUs (AMD EPYC, AMD EPYC 9755).", "HSE06-D3(BJ) single point in our DFT code, with a search for lower electronic states (149 atoms): 24 s on one H100.", "rev-vdW-DF2 single point of a molecule in our DFT code, with a search for lower electronic states (5 atoms): 11 s on 8 vCPUs (AMD EPYC).", "RPBE single point of a molecule in our DFT code, with a search for lower electronic states (5 atoms): 7 s on 8 vCPUs (AMD EPYC).", "HSE06-D3(BJ) single point of a molecule in our DFT code, with a search for lower electronic states (5 atoms): 16 s on 8 vCPUs (AMD EPYC).", "HSE06-D3(BJ) single point in our DFT code, with a search for lower electronic states (144 atoms): 21 s on one H200.", "rev-vdW-DF2 single points on 3 structures in our DFT code, with a search for lower electronic states (149 atoms): 291 s on 16 vCPUs (AMD EPYC).", "RPBE single points on 3 structures in our DFT code, with a search for lower electronic states (149 atoms): 221 s on 16 vCPUs (AMD EPYC).", "HSE06-D3(BJ) single points on 3 structures in our DFT code, with a search for lower electronic states (149 atoms): 58 s on one H200.", "r²SCAN+rVV10 force constants by finite differences in our DFT code, 4 runs (144 to 149 atoms): 310 to 1,339 s each on 16 vCPUs (AMD EPYC, Intel Xeon).", "r²SCAN+rVV10 force constants by finite differences in our DFT code (5 atoms): 58 s on 8 vCPUs (AMD EPYC)."]}